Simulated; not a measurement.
{"formula": "Ba2PdGe2", "space_group": "C2/m", "property": "electric field gradients and quadrupole couplings", "method": {"name": "r²SCAN", "program": "our DFT code", "known_error": "In our tests on 74 crystals, 83 quadrupole couplings of various elements lay typically 10% from the measured ones, and within 25% four times in five, though small ones can be far off."}, "notes": ["The gradients are for atoms at rest. Vzz is the tensor's principal value of largest size. A coupling is the size of eQVzz/h, for the isotope's tabulated quadrupole moment Q (Stone, IAEA, INDC(NDS)-0833, 2021). A site's number counts its element's sites in the structure's order.", "The gradient at Pd is what is left of large parts that cancel. In our repeats of gradients over 0.3 × 10²¹ V/m² that passed our other checks, our DFT code's and VASP's sizes differed by over a quarter at 3 of 36 sites of Pd and 12 of 55 of Pt."], "caution": "Some of these results are doubtful; see the notes after them.", "values": {"sites": {"Ba1": {"Vzz_1e21_V_per_m2": -4.43, "asymmetry": 0.6, "Vzz_axis": "at 40° to its shortest bond (to Ge)", "isotope": "137Ba", "quadrupole_coupling_size_MHz": 25.3, "highest_NQR_line_MHz": 13.4}, "Ba2": {"Vzz_1e21_V_per_m2": -8.5, "asymmetry": 0.52, "Vzz_axis": "at 49° to its shortest bond (to Ge)", "isotope": "137Ba", "quadrupole_coupling_size_MHz": 48.5, "highest_NQR_line_MHz": 25.3}, "Pd": {"Vzz_1e21_V_per_m2": 13.5, "asymmetry": 0.04, "isotope": "105Pd", "quadrupole_coupling_size_MHz": 216, "highest_NQR_line_MHz": 64.7}, "Ge1": {"Vzz_1e21_V_per_m2": 5.64, "asymmetry": 0.35, "isotope": "73Ge", "quadrupole_coupling_size_MHz": 26.7, "highest_NQR_line_MHz": 4.41}, "Ge2": {"Vzz_1e21_V_per_m2": 3.79, "asymmetry": 0.37, "isotope": "73Ge", "quadrupole_coupling_size_MHz": 18.0, "highest_NQR_line_MHz": 2.96}}}, "structure": {"cell": {"a": 12.124, "b": 4.617, "c": 11.488, "beta": 115.34}, "sites": [["Ba", "4i", 0.107, 0, 0.3952], ["Ba", "4i", 0.2816, 0, 0.8479], ["Pd", "4i", 0.445, 0, 0.1821], ["Ge", "4i", 0.0402, 0, 0.9201], ["Ge", "4i", 0.4071, 0, 0.3917]], "relaxed_in": "r²SCAN", "starting_structure": "a calculated one from the Open Quantum Materials Database"}, "ground_state": {"method": "r²SCAN", "program": "our DFT code", "energy_above_hull_meV_per_atom": 81, "magnetic_order": "none"}, "notes_on_the_results": {"notes": ["At Pd, Ge1 and Ge2, a coarser mesh of k-points may change the gradient by up to a quarter, or by 0.04 × 10²¹ V/m² where it is small."]}, "run_times": {"this_property": ["Our DFT code, r²SCAN single point with electric field gradients, 2 runs (10 atoms): 17 s (675 k-points) and 31 s (1,512 k-points) on 16 vCPUs (AMD EPYC)."]}}